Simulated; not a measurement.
{"formula": "ZrGeO4", "space_group": "I4_1/a", "property": "relaxed structure and ground state", "method": {"name": "PBE0", "program": "dft", "in_general": "The crystal is relaxed with density functional theory in a plane-wave PAW code, using PBE0, a hybrid functional with a quarter of exact exchange, with spin. DFT starts from a learned potential's guess (PET-MAD or PET-OMat) where that lies near the starting structure, and from the starting structure too where the guess goes far. A few collinear magnetic orders are tried wherever a moment survives, and the relaxation keeps the starting symmetry unless such an order lowers it. All this is at 0 K, for perfectly ordered crystals, without zero-point energy, spin–orbit coupling, a Hubbard U or long-range dispersion forces. Here r²SCAN relaxes each crystal first and searches its magnetic orders. PBE0 then relaxes it again on a coarser k-mesh, and its energy is corrected to the usual mesh by the change that r²SCAN shows between the two. In HSE06, where we tested it, that leaves an error of about 2 meV per atom in an insulator, and up to 20 in a metal. Where both functionals give a crystal no moments and a gap of over 0.15 eV, and r²SCAN shows that the coarser mesh displaces its structure, that is corrected in the same way."}, "values": {"volume_Å3_per_atom": 10.39, "density_g_per_cm3": 6.07, "formation_energy_eV_per_atom": -2.678, "band_gap_eV": 6.59, "least_direct_gap_eV": 6.74, "magnetic_order": "none"}, "structure": {"origin_choice": 2, "cell": {"a": 4.862, "c": 10.554}, "sites": [["Zr", "4a", 0, 0.25, 0.125], ["Ge", "4b", 0, 0.25, 0.625], ["O", "16f", 0.172, 0.0168, 0.2933]], "relaxed_in": "PBE0", "starting_structure": "a measured one from the Crystallography Open Database", "before_relaxation": {"space_group": "I4_1/a", "origin_choice": 2, "cell": {"a": 4.866, "c": 10.55}, "sites": [["Zr", "4a", 0, 0.25, 0.125], ["Ge", "4b", 0, 0.25, 0.625], ["O", "16f", 0.1726, 0.0164, 0.2928]]}}, "measured": ["Measured at an unlisted temperature: a = 4.866 Å and c = 10.550 Å (Ennaciri et al., Materials Research Bulletin 19, 793, 1984; COD 1542115). The relaxed volume is 0.1% smaller. In the measured cell, the relaxed fractional coordinates put every atom within 0.01 Å of its measured place."], "notes_on_the_results": {"notes": ["Relaxed ZrGeO₄: space group I4_1/a, 12 atoms in the primitive cell, 10.39 Å³ per atom, 6.07 g/cm³", "Neighbours: Zr has 8 O (4 at 2.14 and 4 at 2.27 Å) [ZrO₈ triangular dodecahedron]. Ge has 4 O at 1.77 Å [GeO₄ tetrahedron, angles 104 to 122°]. O has 1 Ge at 1.77 Å and 2 Zr at 2.14 and 2.27 Å. The shortest Zr–Ge distance is 3.44 Å, Zr–Zr 3.59 Å and Ge–Ge 3.59 Å.", "Formation energy: −2.678 eV per atom, from hcp Zr (space group P6_3/mmc), Ge (space group Fd-3m) and O₂ molecules.", "Magnetism: no moments.", "r²SCAN had relaxed the crystal to 10.48 Å³ per atom.", "Band gap (PBE0): 6.59 eV, indirect, from Γ to a point near k = (0.55, 0.14, 0.01). The least direct gap is 6.74 eV, at a point near k = (0.58, 0.11, 0.04). On this structure r²SCAN's gap is 4.65 eV, and its least direct gap is 4.77 eV. Here k is in the reciprocal axes of the conventional cell."]}, "run_times": {"this_calculation": ["r²SCAN single point, 4 runs (12 atoms): from 7 s (32 k-points) to 16 s (288 k-points) on 4 vCPUs (Intel Xeon), summing to 47 s.", "r²SCAN relaxation (12 atoms, 75 k-points, 5 steps): 9 s on 4 vCPUs (Intel Xeon).", "PBE0 relaxation (12 atoms, 32 k-points, 5 steps): 22 s on 16 vCPUs (Intel Xeon).", "r²SCAN single point with band energies, 3 runs (12 atoms, 75 k-points): from 9 s (bands at 30 k-points) to 18 s (bands at 81 k-points) on 4 vCPUs (Intel Xeon), summing to 39 s.", "PBE0 single point with band energies (12 atoms, 4×4×4 k-mesh, bands at 4 k-points): 9 s on 16 vCPUs (AMD EPYC).", "Together these used 15 vCPU-minutes."]}}